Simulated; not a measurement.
{"fragment": "PH2", "formula": "PH2", "face": "Mo₅Si₃(110)", "about": "Part of a network of reactions for the thermal atomic layer deposition of Mo5Si3 on itself. The slab was cut from the crystal at rev-vdW-DF2's lattice (a = 9.661, c = 4.905 Å), and is 6.8 Å thick, with its lowest 39% of atoms held and Si outermost. In rev-vdW-DF2 it had the lowest surface energy of 18 endings of 3 low-index faces that aren't polar, each in its smallest cell, at chemical potentials midway between those of the film's equilibria with its two neighbouring solids. In rev-vdW-DF2's tests of this slab with Cl, CO and an adatom, a finer k-mesh than the energies' moved an energy of adsorption by up to 0.01 eV (0.7%), a wider cell (where the site was the same) by 0.010 eV (0.5%), and more held layers by 0.11 eV (5.8%), where the percentages are of those energies' mean size.", "method": "Plane-wave PAW DFT. rev-vdW-DF2 made the structures and vibrations, from starts that learned potentials proposed, and r²SCAN+rVV10, optB88-vdW and RPBE are single points on those structures. optB88-vdW is close kin to rev-vdW-DF2, so their agreement shows little, and RPBE has no dispersion, so it binds large fragments too weakly. A star marks what is adsorbed. Each fragment is alone in its cell on a clean face, where a film that grows is crowded and rough. Energies are electronic, with no zero-point energy unless they say so. The slab is Mo30Si24, with its lowest 21 atoms held, in a cell of 1.01 nm² by 22.5 Å, with a dipole correction. Its k-mesh is 2×2 shifted for structures and 3×3 for energies, which are extrapolated from a Gaussian smearing of 0.2 eV. Each energy had a search for lower electronic states. rev-vdW-DF2's also tested for a magnet, and the other methods have spin only where it found one. Free molecules and solids were relaxed in rev-vdW-DF2 too, in cells and meshes of their own, and each method has one cutoff for them and the slab. Atoms count as bonded within 1.22 times the sum of their covalent radii plus 0.1 Å, and hollows of different stacking aren't told apart. Wavenumbers are with the slab held still, so by the reduced mass the stretch of a bond to one of its atoms is too low, by up to about half where that atom is much the lighter.", "search": "The learned potential PET-MAD relaxed 32 starts, which were made by docking it at random sites. It then tried 16 changes to the lowest. Another learned potential relaxed 96 more starts. DFT relaxed 2 of the proposed structures.", "known_errors": ["Against 9 binding energies of H, O and small molecules on Ru, Rh and Ir, derived from measurements, the mean absolute error was 0.33 eV (29% of the mean size) in rev-vdW-DF2, 0.49 (43%) in r²SCAN+rVV10, 0.33 (29%) in optB88-vdW and 0.29 (25%) in RPBE. In rev-vdW-DF2, all of them were too strong. RPBE's error is mostly that of NH₃ and two alkanes, which it binds too weakly or not at all. In rev-vdW-DF2, 7 differences between them of over 0.2 eV (0.61 on average) were 25% off, and 100% had the right sign. So rev-vdW-DF2 missed our pass mark (0.2 eV and 25%, with differences under 50% off and 85% right in sign). Trends between faces are barely tested. No measured case had a halogen, a precursor or a large ligand, or was on Mo or a compound.", "A random 75 early fragments were searched again, about three times as hard and from another seed. In rev-vdW-DF2 that found a state over 0.1 eV lower (3% of a mean formation energy) in 6 of them, by at most 0.8 eV. The larger ones among them had had about 50 to 65 starts on PET-MAD, where later ones have 112."], "first_starts_that_became_something_else_on_PET-MAD": {"PH* + H*": 1}, "formation_energy_eV": {"reaction": "PH3(g) → PH2* + 0.5 H2(g)", "rev-vdW-DF2": -1.83, "r²SCAN+rVV10": -1.94, "optB88-vdW": -1.79, "RPBE": -1.33, "range": "0.61 eV, 35% of their mean size (0.15 eV without RPBE)", "signs": "agree"}, "in_rev-vdW-DF2": {"bonded": "P to 2 Mo", "bonds_to_the_slab_Å": {"P1–Mo(s)": [2.42, 2.42]}, "own_bonds_Å": {"P1–H2": 1.42, "P1–H3": 1.42}, "bader_charge_e": -0.28, "bader_charges_e": {"P1": 0.63, "H2": -0.46, "H3": -0.46}, "work_function_eV": {"clean": 4.92, "with_it": 4.66}, "d_band_centre_of_the_bonded_atoms_when_clean_eV": -0.32, "largest_move_of_a_slab_atom_Å": 0.17, "wavenumbers_cm-1": "97 237 333 525 534 572 1084 2302 2314", "poses_and_their_eV_above_it_on_the_structures_mesh": [["P to 2 Mo", 0.0], ["P to 2 Mo; H to 1 Mo", 0.66]], "structure_Å": "P1 0.00 0.00 1.15; H2 0.80 -0.74 2.07; H3 -0.80 0.74 2.06; Mo(s) 0.94 1.01 -0.85; Mo(s) -0.93 -1.01 -0.85"}, "run_times": ["a search for a fragment's poses with the learned potential PET-MAD (57 atoms): 94 s on 16 vCPUs (AMD EPYC).", "relaxations with a learned potential, and not DFT (57 atoms): 12 s on one shared H100.", "rev-vdW-DF2 relaxation of a slab, 3 runs (54 to 57 atoms): 20 to 50 s each on 16 vCPUs (AMD EPYC, Intel Xeon).", "rev-vdW-DF2 single point on a slab, with a search for lower electronic states, 3 runs (54 to 57 atoms): 14 to 267 s each on 16 vCPUs (AMD EPYC, Intel Xeon).", "r²SCAN+rVV10 single point on a slab, with a search for lower electronic states, 2 runs (54 to 57 atoms): 105 to 208 s each on 16 vCPUs (Intel Xeon).", "optB88-vdW single point on a slab, with a search for lower electronic states, 2 runs (54 to 57 atoms): 19 to 51 s each on 16 vCPUs (AMD EPYC).", "RPBE single point on a slab, with a search for lower electronic states, 2 runs (54 to 57 atoms): 16 to 28 s each on 16 vCPUs (AMD EPYC).", "rev-vdW-DF2 force constants of an adsorbate by finite differences in the DFT code (57 atoms): 155 s on 16 vCPUs (AMD EPYC)."]}